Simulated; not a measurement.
{"formula": "SrAg2ZnIn", "space_group": "Imm2", "property": "Bader charges", "method": {"name": "r²SCAN, with Bader's analysis of the density", "program": "our DFT code", "known_error": "In our tests on over 100 crystals, our DFT code's and VASP's mean charges of an element differed by 0.01 e in the median, and by about 0.3 e at most, in perchlorates, where our DFT code's match a calculation with all the electrons."}, "notes": ["Sites are numbered by element in the order of the structure's list, and are given only where an element's atoms differ by 0.05 e or more.", "A Bader charge is not an oxidation state: in a salt it's usually smaller, and in an alloy it also counts how the atoms share the space.", "Our own script averages the atoms' charges, and gives any maximum of the density on a bond between two like atoms of a non-metal or metalloid to those atoms.", "Electrons between the atoms, as in an electride, count as an atom's unless the density has a maximum there."], "structure": {"cell": {"a": 4.546, "b": 4.482, "c": 11.487}, "sites": [["Sr", "2a", 0, 0, 0], ["Ag", "2a", 0, 0, 0.3928], ["Ag", "2b", 0, 0.5, 0.7421], ["Zn", "2a", 0, 0, 0.6165], ["In", "2b", 0, 0.5, 0.2474]], "relaxed_in": "r²SCAN", "starting_structure": "a calculated one from the Alexandria database"}, "values": {"mean_charges_e": {"Sr": 1.42, "Ag": -0.55, "Zn": -0.24, "In": -0.08}, "charges_of_unlike_sites_e": {"Ag1": -0.67, "Ag2": -0.44}, "mean_basin_volumes_Å3": {"Sr": 20.5, "Ag": 25.3, "Zn": 20.3, "In": 25.6}}, "ground_state": {"method": "r²SCAN", "program": "our DFT code", "energy_above_hull_meV_per_atom": 50, "magnetic_order": "none"}, "run_times": {"this_property": ["Our DFT code, r²SCAN single point with Bader charges (5 atoms, 864 k-points): 40 s on 4 vCPUs (AMD EPYC)."]}}